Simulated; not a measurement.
{"formula": "Y5Rh4In", "space_group": "P4/mmm", "property": "Bader charges", "method": {"name": "r²SCAN, with Bader's analysis of the density", "program": "our DFT code", "known_error": "In our tests on over 100 crystals, our DFT code's and VASP's mean charges of an element differed by 0.01 e in the median, and by about 0.3 e at most, in perchlorates, where our DFT code's match a calculation with all the electrons."}, "notes": ["Sites are numbered by element in the order of the structure's list, and are given only where an element's atoms differ by 0.05 e or more.", "A Bader charge is not an oxidation state: in a salt it's usually smaller, and in an alloy it also counts how the atoms share the space.", "Our own script averages the atoms' charges, and gives any maximum of the density on a bond between two like atoms of a non-metal or metalloid to those atoms.", "Electrons between the atoms, as in an electride, count as an atom's unless the density has a maximum there."], "values": {"mean_charges_e": {"Y": 1.58, "Rh": -1.69, "In": -1.16}, "charges_of_unlike_sites_e": {"Y1": 1.61, "Y2": 1.62, "Y3": 1.53, "Rh1": -1.63, "Rh2": -1.75}, "mean_basin_volumes_Å3": {"Y": 15.3, "Rh": 25.9, "In": 32.9}}, "structure": {"cell": {"a": 3.402, "c": 18.396}, "sites": [["Y", "1a", 0, 0, 0], ["Y", "2g", 0, 0, 0.1878], ["Y", "2g", 0, 0, 0.3749], ["Rh", "2h", 0.5, 0.5, 0.0939], ["Rh", "2h", 0.5, 0.5, 0.2831], ["In", "1d", 0.5, 0.5, 0.5]], "relaxed_in": "r²SCAN", "starting_structure": "a calculated one from the Alexandria database"}, "ground_state": {"method": "r²SCAN", "program": "our DFT code", "energy_above_hull_meV_per_atom": 18, "magnetic_order": "none"}, "run_times": {"this_property": ["Our DFT code, r²SCAN single point with Bader charges (10 atoms, 484 k-points): 35 s on 4 vCPUs (AMD EPYC)."]}}